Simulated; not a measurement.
{"series": "Guests making the same hops into vacancies of amorphous Pd₈₀Si₂₀: hop 3, between sites of Pd", "what_changes": "the guest", "about": "These values are gathered from the members' own records, and the series may have further members that aren't given here. A pair of members is compared in the methods that have both. The methods disagree on it if two put it in opposite orders, each by more than any stated margin, and it's otherwise too close to tell if one is within that margin. Signs are counted likewise. A percentage is null where the mean size is within the margin. Agreement between methods doesn't show that they're right.", "quantities": [{"quantity": "the energy of putting the guest on that site, against both elements, in eV", "methods_and_checks": ["Plane-wave PAW DFT, on paths that a learned potential proposed, in cells of 100 to 120 atoms that learned potentials quenched. The other methods are single points on them, and PBEsol's and RPBE's are scaled to their own volumes. This missed its check. In 16 cases in Pd–Cu–Si and Fe–Ni–B glasses, changes between guests in the main method's mean activation over the host's own atom were set against those in measured activation energies of diffusion (as tabulated by Faupel et al., Rev. Mod. Phys., 2003). They were off by a mean of 0.92 eV, or 105% of their measured size, and 20 of the 45 over 0.3 eV had the right sign. No barrier, binding, substitution energy or vacancy's energy was checked by itself. Sites differ, and one guest's barriers in one host scatter by a median 60% of their mean."], "members": [{"member": "Be", "r²SCAN": 0.15, "PBEsol": 0.13, "RPBE": 0.06}, {"member": "B", "note": "With no vacancy beside it, the guest slid 1.2 Å off the site.", "r²SCAN": 1.35, "PBEsol": 1.4, "RPBE": 1.21}, {"member": "Na", "r²SCAN": 0.79, "PBEsol": 1.04, "RPBE": 0.89}, {"member": "Mg", "r²SCAN": -0.67, "PBEsol": -0.63, "RPBE": -0.69}, {"member": "Al", "r²SCAN": -0.91, "PBEsol": -0.96, "RPBE": -0.93}, {"member": "Si", "r²SCAN": 0.08, "PBEsol": -0.14}, {"member": "K", "r²SCAN": 2.89, "PBEsol": 3.03, "RPBE": 3.03}, {"member": "Ti", "r²SCAN": -0.88, "PBEsol": -0.92, "RPBE": -0.86}, {"member": "V", "r²SCAN": 0.28, "PBEsol": 0.52, "RPBE": 0.4}, {"member": "Cr"}, {"member": "Mn"}, {"member": "Fe"}, {"member": "Co"}, {"member": "Ni"}, {"member": "Cu", "r²SCAN": 0.32, "PBEsol": 0.35, "RPBE": 0.28}, {"member": "Zn", "r²SCAN": -0.16, "PBEsol": -0.12, "RPBE": -0.15}, {"member": "Ga", "r²SCAN": -0.21, "PBEsol": -0.28, "RPBE": -0.24}, {"member": "Y", "r²SCAN": -1.02, "PBEsol": -1.02, "RPBE": -1.02}, {"member": "Zr", "r²SCAN": -1.11, "PBEsol": -1.15, "RPBE": -1.11}, {"member": "Nb", "r²SCAN": 0.25, "PBEsol": 0.15, "RPBE": 0.18}, {"member": "Mo", "r²SCAN": 1.5, "PBEsol": 1.36, "RPBE": 1.35}, {"member": "Ru", "r²SCAN": 1.2, "PBEsol": 1.23, "RPBE": 1.13}, {"member": "Rh", "r²SCAN": 0.28, "PBEsol": 0.36, "RPBE": 0.28}, {"member": "Ag", "r²SCAN": 0.74, "PBEsol": 0.69, "RPBE": 0.72}, {"member": "In", "r²SCAN": 0.1, "PBEsol": 0.13, "RPBE": 0.24}, {"member": "Sn", "PBEsol": 0.22, "RPBE": 0.29}, {"member": "Sb", "r²SCAN": 0.94, "PBEsol": 0.7, "RPBE": 0.8}, {"member": "La", "r²SCAN": -0.14, "PBEsol": -0.14, "RPBE": -0.25}, {"member": "Hf", "r²SCAN": -1.24, "PBEsol": -1.26, "RPBE": -1.21}, {"member": "Ta", "r²SCAN": 0.14, "PBEsol": 0.01, "RPBE": 0.05}, {"member": "W", "r²SCAN": 1.82, "PBEsol": 1.58, "RPBE": 1.62}, {"member": "Re", "r²SCAN": 2.03, "PBEsol": 1.93, "RPBE": 1.9}, {"member": "Ir", "r²SCAN": 0.76, "PBEsol": 0.84, "RPBE": 0.75}, {"member": "Pt", "r²SCAN": 0.0, "PBEsol": 0.08, "RPBE": 0.03}, {"member": "Au", "r²SCAN": 0.6, "PBEsol": 0.54, "RPBE": 0.57}, {"member": "Bi", "r²SCAN": 1.75, "PBEsol": 1.48, "RPBE": 1.53}]}, {"quantity": "the guest's binding to the vacancy, positive where they attract, in eV", "methods_and_checks": ["Plane-wave PAW DFT, on paths that a learned potential proposed, in cells of 100 to 120 atoms that learned potentials quenched. The other methods are single points on them, and PBEsol's and RPBE's are scaled to their own volumes. This missed its check. In 16 cases in Pd–Cu–Si and Fe–Ni–B glasses, changes between guests in the main method's mean activation over the host's own atom were set against those in measured activation energies of diffusion (as tabulated by Faupel et al., Rev. Mod. Phys., 2003). They were off by a mean of 0.92 eV, or 105% of their measured size, and 20 of the 45 over 0.3 eV had the right sign. No barrier, binding, substitution energy or vacancy's energy was checked by itself. Sites differ, and one guest's barriers in one host scatter by a median 60% of their mean."], "members": [{"member": "Be", "r²SCAN": -0.09, "PBEsol": -0.07, "RPBE": -0.11}, {"member": "B", "note": "The vacancy didn't stay open beside this guest."}, {"member": "Na", "note": "The pair falls from its start with hardly any barrier, so that is no resting place."}, {"member": "Mg", "note": "Its record lists a doubt.", "RPBE": 0.01}, {"member": "Al", "r²SCAN": 0.0, "PBEsol": 0.01, "RPBE": -0.02}, {"member": "Si", "note": "Its record lists a doubt.", "PBEsol": 0.03, "RPBE": 0.02}, {"member": "K", "note": "The guest's places with and without the vacancy are 2.2 Å apart, so the difference between two sites would count as binding."}, {"member": "Ti", "r²SCAN": -0.08, "PBEsol": -0.08, "RPBE": -0.11}, {"member": "V", "note": "Its record lists a doubt.", "r²SCAN": -0.05, "PBEsol": -0.09, "RPBE": -0.1}, {"member": "Cr"}, {"member": "Mn"}, {"member": "Fe"}, {"member": "Co"}, {"member": "Ni"}, {"member": "Cu", "r²SCAN": -0.05, "PBEsol": -0.03, "RPBE": -0.05}, {"member": "Zn", "r²SCAN": 0.02, "PBEsol": 0.02, "RPBE": 0.02}, {"member": "Ga", "note": "The pair falls from its start with hardly any barrier, so that is no resting place."}, {"member": "Y", "note": "The pair falls from its start with hardly any barrier, so that is no resting place."}, {"member": "Zr", "note": "Its record lists a doubt.", "r²SCAN": 0.02, "PBEsol": 0.01, "RPBE": -0.02}, {"member": "Nb", "r²SCAN": -0.08, "PBEsol": -0.09, "RPBE": -0.12}, {"member": "Mo", "note": "The vacancy didn't stay open beside this guest."}, {"member": "Ru", "note": "The vacancy didn't stay open beside this guest."}, {"member": "Rh", "note": "The vacancy didn't stay open beside this guest."}, {"member": "Ag", "note": "Its record lists a doubt.", "r²SCAN": 0.06, "PBEsol": 0.06, "RPBE": 0.06}, {"member": "In", "r²SCAN": 0.17, "PBEsol": 0.16, "RPBE": 0.16}, {"member": "Sn", "r²SCAN": 0.25, "PBEsol": 0.22, "RPBE": 0.23}, {"member": "Sb", "note": "The pair falls from its start with hardly any barrier, so that is no resting place."}, {"member": "La", "note": "The guest's places with and without the vacancy are 2.2 Å apart, so the difference between two sites would count as binding."}, {"member": "Hf", "note": "Its record lists a doubt.", "RPBE": -0.08}, {"member": "Ta", "r²SCAN": -0.13, "PBEsol": -0.13, "RPBE": -0.17}, {"member": "W", "note": "The vacancy didn't stay open beside this guest."}, {"member": "Re", "note": "The vacancy didn't stay open beside this guest."}, {"member": "Ir", "note": "Its record lists a doubt.", "PBEsol": -0.06, "RPBE": -0.08}, {"member": "Pt", "r²SCAN": 0.01, "PBEsol": 0.01, "RPBE": 0.01}, {"member": "Au", "r²SCAN": 0.1, "PBEsol": 0.09, "RPBE": 0.09}, {"member": "Bi", "note": "The pair falls from its start with hardly any barrier, so that is no resting place."}]}, {"quantity": "the hop's barrier, in eV", "methods_and_checks": ["Plane-wave PAW DFT, on paths that a learned potential proposed, in cells of 100 to 120 atoms that learned potentials quenched. The other methods are single points on them, and PBEsol's and RPBE's are scaled to their own volumes. This missed its check. In 16 cases in Pd–Cu–Si and Fe–Ni–B glasses, changes between guests in the main method's mean activation over the host's own atom were set against those in measured activation energies of diffusion (as tabulated by Faupel et al., Rev. Mod. Phys., 2003). They were off by a mean of 0.92 eV, or 105% of their measured size, and 20 of the 45 over 0.3 eV had the right sign. No barrier, binding, substitution energy or vacancy's energy was checked by itself. Sites differ, and one guest's barriers in one host scatter by a median 60% of their mean."], "members": [{"member": "Be", "r²SCAN": 0.13, "PBEsol": 0.19, "RPBE": 0.19}, {"member": "B", "note": "Beside this guest, a host atom (Pd) moved into the vacancy, so the guest doesn't make this hop."}, {"member": "Na", "note": "The guest hardly rests at its start, as its path rises by under 0.05 eV, on the band or in the single points."}, {"member": "Mg", "note": "Its record lists a doubt.", "r²SCAN": 0.17, "PBEsol": 0.24, "RPBE": 0.16}, {"member": "Al", "r²SCAN": 0.17, "PBEsol": 0.24, "RPBE": 0.16}, {"member": "Si", "note": "Its record lists a doubt.", "r²SCAN": 0.09, "PBEsol": 0.07, "RPBE": 0.09}, {"member": "K", "note": "From both sites the guest relaxed to within 1 Å of one place, so it makes no hop between them."}, {"member": "Ti", "r²SCAN": 0.46, "PBEsol": 0.54, "RPBE": 0.44}, {"member": "V", "note": "Its record lists a doubt.", "r²SCAN": 0.4, "PBEsol": 0.5, "RPBE": 0.41}, {"member": "Cr"}, {"member": "Mn"}, {"member": "Fe"}, {"member": "Co"}, {"member": "Ni"}, {"member": "Cu", "r²SCAN": 0.24, "PBEsol": 0.28, "RPBE": 0.22}, {"member": "Zn", "r²SCAN": 0.09, "PBEsol": 0.15, "RPBE": 0.07}, {"member": "Ga", "note": "The guest hardly rests at its start, as its path rises by under 0.05 eV, on the band or in the single points."}, {"member": "Y", "note": "The guest hardly rests at its start, as its path rises by under 0.05 eV, on the band or in the single points."}, {"member": "Zr", "note": "Its record lists a doubt.", "r²SCAN": 0.43, "PBEsol": 0.52, "RPBE": 0.42}, {"member": "Nb", "r²SCAN": 0.54, "PBEsol": 0.67, "RPBE": 0.55}, {"member": "Mo", "note": "Beside this guest, a host atom (Si) moved into the vacancy, so the guest doesn't make this hop."}, {"member": "Ru", "note": "Beside this guest, a host atom (Si) moved into the vacancy, so the guest doesn't make this hop."}, {"member": "Rh", "note": "Beside this guest, a host atom (Si) moved into the vacancy, so the guest doesn't make this hop."}, {"member": "Pd", "r²SCAN": 0.32, "PBEsol": 0.37}, {"member": "Ag", "note": "Its record lists a doubt.", "r²SCAN": 0.23, "PBEsol": 0.29, "RPBE": 0.19}, {"member": "In", "r²SCAN": 0.09, "PBEsol": 0.17, "RPBE": 0.05}, {"member": "Sn", "r²SCAN": 0.09, "PBEsol": 0.16, "RPBE": 0.05}, {"member": "Sb", "note": "The guest hardly rests at its start, as its path rises by under 0.05 eV, on the band or in the single points."}, {"member": "La", "note": "From both sites the guest relaxed to within 1 Å of one place, so it makes no hop between them."}, {"member": "Hf", "note": "Its record lists a doubt.", "r²SCAN": 0.51, "PBEsol": 0.6, "RPBE": 0.48}, {"member": "Ta", "r²SCAN": 0.63, "PBEsol": 0.76, "RPBE": 0.62}, {"member": "W", "note": "Beside this guest, a host atom (Si) moved into the vacancy, so the guest doesn't make this hop."}, {"member": "Re", "note": "Beside this guest, a host atom (Si) moved into the vacancy, so the guest doesn't make this hop."}, {"member": "Ir", "note": "Its record lists a doubt.", "PBEsol": 0.39, "RPBE": 0.28}, {"member": "Pt", "r²SCAN": 0.23, "PBEsol": 0.22, "RPBE": 0.21}, {"member": "Au", "r²SCAN": 0.22, "PBEsol": 0.26, "RPBE": 0.18}, {"member": "Bi", "note": "The guest hardly rests at its start, as its path rises by under 0.05 eV, on the band or in the single points."}]}, {"quantity": "the energy of forming the vacancy beside the guest and making the hop, over that for the host's own atom, in eV", "methods_and_checks": ["Plane-wave PAW DFT, on paths that a learned potential proposed, in cells of 100 to 120 atoms that learned potentials quenched. The other methods are single points on them, and PBEsol's and RPBE's are scaled to their own volumes. This missed its check. In 16 cases in Pd–Cu–Si and Fe–Ni–B glasses, changes between guests in the main method's mean activation over the host's own atom were set against those in measured activation energies of diffusion (as tabulated by Faupel et al., Rev. Mod. Phys., 2003). They were off by a mean of 0.92 eV, or 105% of their measured size, and 20 of the 45 over 0.3 eV had the right sign. No barrier, binding, substitution energy or vacancy's energy was checked by itself. Sites differ, and one guest's barriers in one host scatter by a median 60% of their mean."], "members": [{"member": "Be", "r²SCAN": -0.1, "PBEsol": -0.11, "RPBE": 0.0}, {"member": "B", "note": "Beside this guest, a host atom (Pd) moved into the vacancy, so the guest doesn't make this hop."}, {"member": "Na", "note": "The guest hardly rests at its start, as its path rises by under 0.05 eV, on the band or in the single points."}, {"member": "Mg", "note": "Its record lists a doubt.", "r²SCAN": -0.2, "PBEsol": -0.17, "RPBE": -0.16}, {"member": "Al", "r²SCAN": -0.15, "PBEsol": -0.14, "RPBE": -0.12}, {"member": "Si", "note": "Its record lists a doubt.", "r²SCAN": -0.27, "PBEsol": -0.33, "RPBE": -0.23}, {"member": "K", "note": "From both sites the guest relaxed to within 1 Å of one place, so it makes no hop between them."}, {"member": "Ti", "r²SCAN": 0.22, "PBEsol": 0.24, "RPBE": 0.25}, {"member": "V", "note": "Its record lists a doubt.", "r²SCAN": 0.13, "PBEsol": 0.22, "RPBE": 0.2}, {"member": "Cr"}, {"member": "Mn"}, {"member": "Fe"}, {"member": "Co"}, {"member": "Ni"}, {"member": "Cu", "r²SCAN": -0.03, "PBEsol": -0.06, "RPBE": -0.03}, {"member": "Zn", "r²SCAN": -0.26, "PBEsol": -0.25, "RPBE": -0.25}, {"member": "Ga", "note": "The guest hardly rests at its start, as its path rises by under 0.05 eV, on the band or in the single points."}, {"member": "Y", "note": "The guest hardly rests at its start, as its path rises by under 0.05 eV, on the band or in the single points."}, {"member": "Zr", "note": "Its record lists a doubt.", "r²SCAN": 0.09, "PBEsol": 0.14, "RPBE": 0.13}, {"member": "Nb", "r²SCAN": 0.3, "PBEsol": 0.38, "RPBE": 0.36}, {"member": "Mo", "note": "Beside this guest, a host atom (Si) moved into the vacancy, so the guest doesn't make this hop."}, {"member": "Ru", "note": "Beside this guest, a host atom (Si) moved into the vacancy, so the guest doesn't make this hop."}, {"member": "Rh", "note": "Beside this guest, a host atom (Si) moved into the vacancy, so the guest doesn't make this hop."}, {"member": "Ag", "note": "Its record lists a doubt.", "r²SCAN": -0.15, "PBEsol": -0.14, "RPBE": -0.17}, {"member": "In", "r²SCAN": -0.41, "PBEsol": -0.37, "RPBE": -0.42}, {"member": "Sn", "r²SCAN": -0.48, "PBEsol": -0.44, "RPBE": -0.48}, {"member": "Sb", "note": "The guest hardly rests at its start, as its path rises by under 0.05 eV, on the band or in the single points."}, {"member": "La", "note": "From both sites the guest relaxed to within 1 Å of one place, so it makes no hop between them."}, {"member": "Hf", "note": "Its record lists a doubt.", "r²SCAN": 0.23, "PBEsol": 0.27, "RPBE": 0.24}, {"member": "Ta", "r²SCAN": 0.44, "PBEsol": 0.52, "RPBE": 0.48}, {"member": "W", "note": "Beside this guest, a host atom (Si) moved into the vacancy, so the guest doesn't make this hop."}, {"member": "Re", "note": "Beside this guest, a host atom (Si) moved into the vacancy, so the guest doesn't make this hop."}, {"member": "Ir", "note": "Its record lists a doubt.", "r²SCAN": 0.03, "PBEsol": 0.08, "RPBE": 0.06}, {"member": "Pt", "r²SCAN": -0.11, "PBEsol": -0.17, "RPBE": -0.1}, {"member": "Au", "r²SCAN": -0.2, "PBEsol": -0.21, "RPBE": -0.22}, {"member": "Bi", "note": "The guest hardly rests at its start, as its path rises by under 0.05 eV, on the band or in the single points."}]}]}